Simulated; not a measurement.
{"formula": "W2NiB2", "space_group": "Immm", "property": "electron–phonon coupling and superconductivity", "method": {"name": "Harmonic phonons and their coupling to the electrons by linear response in PBEsol, with spin–orbit coupling, and then the isotropic Eliashberg equations, with an assumed μ* of 0.13, the conventional value (arXiv:cond-mat/9604124), which we take at the phonons' root mean square energy", "program": "dft", "known_error": "In our tests on 11 heavy superconductors it gave 0.4 to 3.4 times the measured transition temperatures, and typically 0.8 times."}, "notes": ["The mesh of phonons stands for a supercell 11 Å wide. The electrons' smearing of 0.4 eV, with which the phonons were calculated, can hide a weak charge-density wave. For the sums over the Fermi surface, the phonons and their coupling were interpolated onto a much denser mesh.", "A transition temperature of zero means that none was found down to 0.1 K.", "It's in PBEsol since we don't run r²SCAN's linear response with spin–orbit coupling."], "caution": "Some of these results are doubtful; see the notes after them.", "structure": {"cell": {"a": 3.19, "b": 4.543, "c": 7.061}, "sites": [["W", "4i", 0, 0, 0.2993], ["Ni", "2b", 0, 0.5, 0.5], ["B", "4g", 0, 0.296, 0]], "relaxed_in": "r²SCAN", "starting_structure": "a calculated one from the Materials Project"}, "values": {"electron_phonon_coupling_lambda": 0.22, "lambda_by_the_element_that_moves": {"W": 0.14, "Ni": 0.04, "B": 0.05}, "three_lowest_branches_share_of_lambda_percent": 33, "most_strongly_coupled_share_of_the_zone_that_gives_half_of_lambda_percent": 26, "superconducting_temperature_K": 0.0, "superconducting_temperature_at_other_mu_star_K": {"0.10": 0, "0.16": 0}, "superconducting_temperature_anisotropic_K": 0.0, "sommerfeld_coefficient_with_phonon_enhancement_mJ_per_K2_per_mol_of_formula_units": 3.6, "states_of_both_spins_at_fermi_level_per_eV_per_atom": 0.25, "plasma_energy_eV": 2.4, "root_mean_square_fermi_speed_1e6_m_per_s": 0.29, "coupling_weighted_logarithmic_mean_phonon_energy_meV": 26, "coupling_weighted_root_mean_square_phonon_energy_meV": 37, "lambda_times_mean_square_phonon_energy_meV2": 310, "phonon_energy_below_which_half_of_lambda_lies_meV": 21, "highest_phonon_energy_meV": 85}, "ground_state": {"method": "r²SCAN", "program": "dft", "energy_above_hull_meV_per_atom": 0, "magnetic_order": "none"}, "notes_on_the_results": {"notes": ["The values aren't for the structure given, but for the one to which it relaxes again in PBEsol without spin–orbit coupling, where its volume is 0.8% smaller.", "The density of states is averaged over much less than 0.1 eV, and a mean over that range differs from it.", "With an eighth of the points on the mesh for the Fermi surface, λ comes out 7% lower. That is usually mostly the coarser mesh's own error, and no error bar. The full mesh's density of states is within 3% of the converged one. The phonons' own mesh wasn't refined.", "The remaining notes are on the crystal's structure and ground state.", "Spin–orbit coupling takes the ground state's density of states at the Fermi level from 0.29 to 0.21 per eV per atom."]}, "run_times": {"this_property": ["PBEsol single point, 2 runs (5 atoms): 3 s (192 k-points) and 7 s (1,728 k-points) on 4 vCPUs.", "PBEsol relaxation (5 atoms, 768 k-points, 6 steps): 15 s on 4 vCPUs (Intel Xeon Platinum 8488C).", "PBEsol+SOC DFPT electron–phonon coupling with its ground state, Boltzmann resistivity and Eliashberg equations (5 atoms, 864 k-points, 32-point q-mesh, 16,384-point fine k- and q-mesh): 1.8 h on 60 vCPUs (Intel Xeon).", "Together these used 107 vCPU-hours."]}}